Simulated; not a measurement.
{"formula": "Mg2SnSiP4", "space_group": "I-4", "property": "point defect", "of": {"defect": "C on P's site"}, "method": {"name": "r²SCAN supercell at one k-point, searched from several starting structures in PBEsol, corrected for its size, and set against HSE06's band edges", "program": "VASP 6.6.1, with our DFT code for the band edges and the permittivity, and pydefect 0.10.1 for the correction", "known_error": "Twenty-four acceptors' levels were 0.26 eV from measured ones on average, and mostly too deep; formation energies were 0.5 eV off for Schottky and Frenkel pairs, nearly all in halides, and a like calculation of neutral oxygen vacancies was 0.8 eV off."}, "notes": ["Charges from +1 to −1 were calculated, in a supercell of 48 atoms whose images lie 10.7 Å apart. There, at one mean-value k-point, away from Γ, VASP relaxed six defect structures with PBEsol, and then, with r²SCAN, the best at each charge that the defect held. A relaxation stops, often at its first step in the second functional, once it is predicted to gain under 4 meV more in the first or 8 meV in the second, and that gain is counted. One that runs out of steps may have up to 50 meV left. The size correction (after Kumagai and Oba) uses a static permittivity of 10.3 to 10.9 by axis.", "The remaining notes are on the crystal's structure and ground state.", "The gap in r²SCAN is typically 20 to 30% too narrow, by our tests."], "caution": "Some of these results are doubtful; see the notes after them.", "values": {"host_band_gap_eV": 2.34, "stable_charges": [0, -1], "transition_levels": [{"charges": "0/-1", "above_valence_band_eV": 0.49, "below_conduction_band_eV": 1.85}], "formation_energy_with_fermi_level_at_valence_band_top_eV": {"+1": 3.71, "0": 3.18, "-1": 3.67}, "formation_energy_with_fermi_level_in_mid_gap_eV": 2.5, "growth_for_these_energies": {"favours_the_defect": "most", "chemical_potentials_from_elements_at_0_K_eV": {"C": -0.11, "P": -0.19}, "in_equilibrium_with": ["solid MgSnP₂ from the Materials Project", "solid SiC from the Materials Project", "solid Mg₃P₂ from the Materials Project", "solid MgP₄ from the Materials Project"]}, "unpaired_electrons": {"0": 1, "-1": 0}, "capture_of_a_carrier": {"charge_before": 0, "captures": "electron", "zero_phonon_line_eV": 1.85, "relaxation_energy_eV": 0.14, "mean_phonon_energy_meV": 40, "huang_rhys_factor": 3.4, "classical_barrier_to_nonradiative_capture_eV": 5.39, "emission_peak_if_radiative_eV": 1.71, "emission_width_at_300_K_eV": 0.22}}, "structure": {"cell": {"a": 5.8, "c": 10.888}, "sites": [["Mg", "2a", 0, 0, 0], ["Mg", "2c", 0, 0.5, 0.25], ["Sn", "2b", 0, 0, 0.5], ["Si", "2d", 0, 0.5, 0.75], ["P", "8g", 0.2287, 0.273, 0.8661]], "relaxed_in": "r²SCAN", "starting_structure": "a calculated one from the Open Quantum Materials Database"}, "ground_state": {"method": "r²SCAN", "program": "our DFT code", "energy_above_hull_meV_per_atom": 4, "magnetic_order": "none"}, "notes_on_the_results": {"notes": ["Aligned by the mean electrostatic potential, HSE06's valence-band top lies 0.29 eV below r²SCAN's, and its conduction-band bottom 0.08 eV above r²SCAN's, whose gap is 1.97 eV with the supercell's settings. These values leave out spin–orbit coupling, which hardly changes the ground state's gap. Unless it is said below, a deep level stays put while those edges move, so its depth changes by that edge's shift.", "At a charge of −1, it has 1 Si at 1.84 Å, 1 Sn at 2.17 Å and 2 Mg at 2.19 to 2.22 Å, where P had 1 Si at 2.26 Å, 1 Sn at 2.52 Å and 2 Mg at 2.53 to 2.57 Å. At a charge of 0, with one unpaired electron and 41% of the atoms' spin on one C, it has 1 Si at 1.86 Å, 1 Sn at 2.20 Å and 2 Mg at 2.23 to 2.30 Å, where P had 1 Si at 2.26 Å, 1 Sn at 2.52 Å and 2 Mg at 2.53 to 2.57 Å.", "These energies put the crystal 4 meV per atom above its competing phases of other formulas, which is within the functional's error, so it is taken as level with them, which narrows the chemical potentials' range or fixes them.", "At a charge of 0 the defect can capture an electron from the conduction-band bottom, which frees 1.85 eV. The atoms then move, by 1.1 amu^½ Å in mass-weighted distance, and give 0.14 eV to phonons, so the emission peaks at 1.71 eV. Of that relaxation, 0.06 eV is the correction for the cell's size, mostly for the ions' polarisation beyond it. The motion and its forces are only those within the cell. By the forces that set off that motion, the phonons' mean energy is 40 meV, and so the Huang–Rhys factor is 3.4. That makes the band 0.17 eV wide at half its height in the cold, and 0.22 eV at 300 K. The two states' parabolas cross 5.4 eV up, which is the classical barrier to capture without light. Any error in HSE06's gap passes into these energies. Stiff modes rule the phonons' mean energy, so the Huang–Rhys factor is a lower bound. In our tests in GaN, this method's emission peaks were 0.15 to 0.9 eV too low.", "At a charge of +1, where it isn't stable, the last carriers may be the band's own, which only so small a cell holds near the defect. Only the nearest neighbours are listed, so longer bonds may be left out."]}, "run_times": {"this_property": ["Our DFT code, r²SCAN single point (8 atoms, 4×4×4 k-mesh): 6 s on 4 vCPUs (AMD EPYC).", "Our DFT code, HSE06 single point with band energies (8 atoms, 4×4×4 k-mesh, bands at 2 k-points): 41 s on 16 vCPUs (AMD EPYC).", "Our DFT code, r²SCAN single point with band energies (8 atoms, 5×5×5 k-mesh, bands at 4 k-points): 9 s on 4 vCPUs (AMD EPYC).", "Our DFT code, r²SCAN DFPT Γ-point phonons, permittivity and Born charges with their ground state (8 atoms, 75 k-points, further k-points of its own for the field's response): 23 s on 16 vCPUs (AMD EPYC).", "pydefect, finite-size charge corrections, 16 runs: 2 to 4 s each on 4 vCPUs, summing to 40 s.", "Its runs, timed or not, include those on the perfect crystal, and any on an element, but not those behind its hull of competing phases."]}}